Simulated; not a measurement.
{"property": "adsorption energy", "adsorbate": "MeOH", "adsorbate_name": "methanol", "adsorbate_formula": "CH4O", "surface": "bare monoclinic ZrO₂(-111)", "series": ["Adsorption of water and the alcohols, ROH, on bare monoclinic ZrO₂(-111), changing the group R", "Adsorption of MeOH on bare oxides, changing the oxide", "Adsorption of MeOH on monoclinic ZrO₂(-111), changing how the surface is ended"], "definition": "The energy of the slab with one adsorbate, less those of the relaxed clean slab and the free adsorbate, so that a negative one means binding. It has no zero-point, thermal or spin–orbit term.", "method": "Plane-wave PAW DFT, with a dipole correction and Gaussian smearing of 0.01 eV, extrapolated to none. r²SCAN+rVV10 relaxed the slabs at a cutoff of 570 eV with the Γ point. rev-vdW-DF2, RPBE-D3, HSE06-D3 and ωB97M-V are self-consistent single points on those structures, at 510 eV (570 for ωB97M-V). D3 is the dftd3 library's, with zero damping for RPBE and Becke–Johnson damping for HSE06. The free adsorbate is in a box, at Γ. The DFT code's cutoffs are the middle of a smooth edge, and its single points have its search for lower electronic states. The slab's runs have no spin, and that with the adsorbate was tested for a magnetic state.", "slab": "The slab was cut from the bulk crystal, with 3 trilayers, of which the lowest is held. Its back is bare and relaxed. Its cell has 72 O and 36 Zr, and one adsorbate on one side, which is 0.75 per nm².", "search": "The learned potential PET-MAD with D3 proposed poses from 80 starts and 48 further moves. DFT took a few steps in 10 trials, and went on to relax 3. The search was for the whole molecule, and didn't look for its reactions, whose products may lie much lower. Starts were put in contact, so a barrier may lie between the gas and a structure here.", "known_errors": "Against 25 measured energies of small molecules on bare MgO, TiO₂ and ZnO, r²SCAN+rVV10 passed our check. It missed them by 0.12 eV on average (20% of their mean), always binding too strongly, and changes between like cases by 0.08 eV (23%). The other methods' errors in the energies were 9% in rev-vdW-DF2, 17% in RPBE-D3, 24% in HSE06-D3 and 19% in ωB97M-V. In 76 adsorptions of molecules on silicon and, less often, its oxide and nitride, mostly weak ones, the mean differences from our values corrected to CCSD(T) were 8% (0.05 eV) for r²SCAN+rVV10, 10% for rev-vdW-DF2, 12% for ωB97M-V, 15% for RPBE-D3 and 17% for HSE06-D3. In 70 random cases, two searches that were at least as thorough as this one differed by over 0.05 eV in five (by up to 1.2 eV, or about 50%), and in a sixth only one of them found a minimum with the molecule whole. So a lower structure is missed in a few per cent or more. In 25 cases, 1.3 to 2 times the area moved the energy by 0.02 eV on average (1%), and 0.19 at most. In 27 cases on nine crystalline faces, a slab half as thick again moved it by 0.01 eV on average (1%) and 0.08 at most, but on rutile TiO₂(110) the thickness moved it by up to 0.3 eV (12%).", "adsorption_energy_eV": {"r²SCAN+rVV10": -1.44, "rev-vdW-DF2": -1.28, "RPBE-D3": -1.11, "HSE06-D3": -1.4, "ωB97M-V": -1.43}, "agreement": "The 5 functionals agree on the sign. They span 0.33 eV, or 23% of r²SCAN+rVV10's value.", "log10_of_the_desorption_rate_per_s": {"about": "Only an estimate, which takes the binding energy for the barrier. Its prefactor of 1e15 per second is assumed, and could be off by two or three powers of ten. Each 0.1 eV of error in the energy is about another, and r²SCAN+rVV10 mostly binds too strongly, so the true rate is probably higher, and may lie outside the range. A reaction may come first.", "150 °C": {"r²SCAN+rVV10": -2, "range_over_the_functionals": [-2, 2]}, "300 °C": {"r²SCAN+rVV10": 2, "range_over_the_functionals": [2, 5]}}, "in_r²SCAN+rVV10": {"geometry": {"about": "A bond here is a distance within 0.4 Å of the sum of two covalent radii, or 0.3 Å with H.", "binding": "Its O is bonded to 1 Zr of the surface. It donates 1 hydrogen bond.", "bonds_to_the_surface": {"adsorbate O (which had bonds to 1 C and 1 H) to surface Zr (which had bonds to 6 O)": {"ang": [2.26], "bond_index_ICOBI": [0.38]}}, "hydrogen_bonds_ang": [{"adsorbate O–H···O": 1.5}], "height_of_its_lowest_O_over_the_outermost_O_ang": 0.72, "its_most_changed_bonds_free_and_adsorbed_ang": {"O–H": [[0.96, 1.038]], "C–O": [[1.42, 1.429]], "C–H": [[1.095, 1.087], [1.088, 1.092], [1.095, 1.095]]}, "angles_free_and_adsorbed_deg": {"at its bonded O": [[108.1], [108.2]]}, "largest_move_in_the_slab_but_for_H_ang": {"O": 0.36}, "shortest_distance_to_its_periodic_images_ang": 9.95}, "parts_of_the_energy_eV": {"straining_the_slab": 0.4, "straining_the_adsorbate": 0.15, "joining_the_two_in_those_shapes": -1.99}, "rVV10's_term_within_the_whole_eV": -0.23, "bader_charges_e": {"net_on_the_adsorbate's_atoms": -0.01, "at_its_closest_bonds_before_and_after": {"adsorbate O (which had bonds to 1 C and 1 H)": [-1.11, -1.23], "surface Zr (which had bonds to 6 O)": [2.65, 2.68]}}, "dipole_of_the_free_adsorbate_debye": 1.6, "shift_of_the_vacuum_level_on_adsorption_eV": -0.32, "vibrations": {"about": "Harmonic and unscaled. The slab is fixed but for atoms bonded to the adsorbate (unless 6.5 or more times as heavy as their partner), so some modes are partly the slab's. The zero-point change is with all of it fixed. The adsorbed list has only modes with over 12% of their kinetic energy on the adsorbate. Modes against the surface are rough, and those under 100 cm⁻¹ aren't listed.", "free_per_cm": [3829, 3113, 3035, 2982, 1507, 1494, 1472, 1373, 1172, 1082, 1041, 301], "adsorbed_per_cm": [3137, 3074, 3000, 2363, 1546, 1497, 1475, 1459, 1177, 1167, 1060, 1025, 381, 274, 244, 211, 188, 151, 115], "change_of_zero_point_energy_on_adsorption_eV": 0.05}, "other_relaxed_structures": [{"binding": "Its O is bonded to 1 Zr of the surface. It donates 1 hydrogen bond.", "closest_bonds": ["adsorbate O (which had bonds to 1 C and 1 H) to surface Zr (which had bonds to 6 O), 2.32 Å"], "energy_from_the_same_zero_eV": -1.34}], "structure": {"about": "In Å, from the slab's nearest atom, with z along the outward normal.", "cell_ang": [[11.97, 0.0, 0.0], [-4.981, 11.115, 0.0], [0.0, 0.0, 26.0]], "adsorbate": ["C 2.15 1.77 1.80", "O 1.27 2.07 0.71", "H 2.63 0.80 1.65", "H 2.91 2.54 1.86", "H 1.57 1.74 2.73", "H 0.71 1.22 0.51"], "nearest_atoms_of_the_slab": ["O 0.00 0.00 0.00", "Zr 1.64 2.94 -1.34", "O -0.38 2.38 -1.29", "O 3.65 2.54 -0.64", "Zr -1.62 0.75 -0.97", "O 2.92 -1.05 -0.45", "O 2.07 0.94 -1.96", "Zr 1.06 -0.99 -1.47", "Zr 4.14 0.50 -1.19", "O 0.50 4.72 -1.03", "O -0.70 -0.18 -2.49", "O -2.73 2.64 -0.45", "Zr 4.75 4.45 -0.94"]}}, "orbital_levels_from_the_vacuum_eV": {"about": "A thin slab's edges differ from a thick crystal's, and may be those of either face. An empty level within 1.2 eV of the vacuum is left out.", "r²SCAN+rVV10": {"clean_slab_over_the_whole_zone": {"highest_filled": -6.85, "lowest_empty": -2.74}, "free_adsorbate": {"highest_filled": -6.6}, "with_the_adsorbate_on_the_mesh": {"highest_filled": -6.56, "lowest_empty": -2.38, "shares_of_those_on_the_adsorbate": [0.0, 0.0]}}, "HSE06": {"clean_slab_over_the_whole_zone": {"highest_filled": -7.54, "lowest_empty": -2.34}, "free_adsorbate": {"highest_filled": -7.58}, "with_the_adsorbate_on_the_mesh": {"highest_filled": -7.24, "lowest_empty": -1.98, "shares_of_those_on_the_adsorbate": [0.0, 0.0]}}}, "runs_below": "They are those on the slab with its adsorbate, and any that ran out of memory. The references' had like inputs, and are left out with their warnings. The first steps were stopped after six on purpose, which the DFT code can call a failure.", "run_times": ["search for poses with the learned potential PET-MAD-S 1.6.0 and D3 (114 atoms): 1,659 s on 16 vCPUs (AMD EPYC).", "r²SCAN+rVV10 first steps from several poses in the DFT code, 3 runs (114 atoms): 171 to 372 s each on 8 vCPUs (AMD EPYC).", "r²SCAN+rVV10 relaxation, 2 runs (114 atoms): 89 to 137 s each on 8 vCPUs (AMD EPYC).", "r²SCAN+rVV10 forces at displaced structures, for vibrations, in the DFT code (114 atoms): 1,285 s on 8 vCPUs (AMD EPYC).", "r²SCAN+rVV10 single point, 2 runs (114 atoms): 231 to 242 s each on 8 vCPUs (AMD EPYC).", "rev-vdW-DF2 and RPBE single points (114 atoms): 58 s on 8 vCPUs (AMD EPYC).", "HSE06 single point (114 atoms): 14 s on one H200.", "ωB97M-V single point (114 atoms): 34 s on one H200."]}